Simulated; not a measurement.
{"formula": "RbTaO3", "space_group": "C2/m", "property": "point defect", "of": {"defect": "interstitial H"}, "method": {"name": "DD-RSH-CAM supercell at one k-point, with the atoms held where r²SCAN left them after a search in PBEsol, and corrected for its size", "program": "VASP 6.6.1, with our DFT code for the band gap and the permittivities, and pydefect 0.10.1 for the correction", "known_error": "Hydrogen's levels were 0.13 eV from measured ones on average in eight semiconductors, though in wide gaps it came out deep where a shallow state is also seen."}, "notes": ["Charges from +1 to −1 were calculated, in a supercell of 60 atoms whose images lie 9.6 Å apart. There, at one mean-value k-point, away from Γ, VASP relaxed eleven defect structures with PBEsol, and then, with r²SCAN, the best at each charge that the defect held. A relaxation stops, often at its first step in the second functional, once it is predicted to gain under 4 meV more in the first or 8 meV in the second, and that gain is counted. One that runs out of steps may have up to 50 meV left. The size correction (after Kumagai and Oba) uses a static permittivity of 8 to 22 by axis.", "Only its likeliest places were calculated, so a lower one may have been missed. Only the nearest neighbours are listed, so longer bonds may be left out.", "The remaining notes are on the crystal's structure and ground state.", "In a wide-gap oxide of Ti, V, Nb, Ta, Mo or W, the gap in r²SCAN is typically 0 to 15% below the measured edge of absorption, by our tests."], "structure": {"cell": {"a": 9.614, "b": 8.52, "c": 8.169, "beta": 95.06}, "sites": [["Rb", "4g", 0, 0.234, 0], ["Rb", "4i", 0.3382, 0, 0.2608], ["Ta", "4h", 0, 0.1894, 0.5], ["Ta", "4i", 0.2604, 0, 0.6959], ["O", "4i", 0.1227, 0, 0.448], ["O", "4i", 0.3315, 0, 0.909], ["O", "8j", 0.1135, 0.34, 0.3977], ["O", "8j", 0.1197, 0.1672, 0.7111]], "relaxed_in": "r²SCAN", "starting_structure": "a measured one from the Crystallography Open Database"}, "values": {"host_band_gap_eV": 7.0, "stable_charges": [1, -1], "transition_levels": [{"charges": "+1/-1", "above_valence_band_eV": 5.45, "below_conduction_band_eV": 1.55}]}, "ground_state": {"method": "r²SCAN", "program": "our DFT code", "energy_above_hull_meV_per_atom": 0, "magnetic_order": "none"}, "notes_on_the_results": {"notes": ["VASP then ran DD-RSH-CAM on three of the defect's structures and on the perfect cell, with the atoms held. Those are the states that were stable in r²SCAN or might become so, and the hybrid hasn't tested any other charge. The valence-band top is the perfect cell's highest level, moved by r²SCAN's step from its k-point to the true top, and the gap of 7.0 eV is DD-RSH-CAM's by our DFT code. These values leave out spin–orbit coupling, which narrows the ground state's gap by 0.03 eV. DD-RSH-CAM's share of exact exchange falls from 100% at short range to 29% at long range, which is the inverse of the crystal's electronic permittivity, and is half way between at 0.4 Å. Where a band edge is made of d levels whose shell isn't full, DD-RSH-CAM's gap can be far too wide: by 1 to 3 eV in the monoxides from MnO to NiO (Liu et al., 2020, J. Phys.: Condens. Matter 32, 015502). In our tests it is 0.7 eV too wide in TiO₂, whose shell is empty, and in LiCoO₂, whose cobalt has no moment, it is 6.5 eV where HSE06 gives 4.2.", "As the Fermi level rises through the gap, the defect's charge goes from +1 to −1. (+1/−1) lies 5.45 eV above the valence-band top and 1.55 eV below the conduction-band bottom. It takes more than one electron at once (negative U), and there the charge 0 lies 0.72 eV higher.", "Counting from the valence-band top, the study from r²SCAN's energies, in HSE06's gap of 5.1 eV, has (+1/−1) at 3.95 eV. That puts (+1/−1) 1.19 eV below HSE06's conduction-band bottom.", "At a charge of +1, it has 1 O at 1.01 Å. At a charge of −1, it has 1 Ta at 1.89 Å, 1 O at 2.28 Å and 2 Rb at 2.71 to 2.73 Å."]}, "run_times": {"this_property": ["Our DFT code, r²SCAN DFPT permittivity and Born charges with their ground state (20 atoms, 32 k-points, further k-points of its own for the field's response): 16 s on 16 vCPUs (AMD EPYC).", "Our DFT code, RPA@r²SCAN dielectric matrix at one q-point with its ground state (20 atoms, 2 k-points, 1,390 empty bands, 150 eV screening cutoff): 48 s on 16 vCPUs (Intel Xeon).", "Our DFT code, DD-RSH-CAM single point (20 atoms, 18 k-points): 58 s on 16 vCPUs (AMD EPYC).", "Our DFT code, DD-RSH-CAM's screened stand-in single point with band energies (20 atoms, 18 k-points, bands at 4 k-points): 56 s on 16 vCPUs (AMD EPYC).", "Our DFT code, r²SCAN single point (20 atoms, 32 k-points): 14 s on 4 vCPUs (Intel Xeon 6975P-C).", "Our DFT code, HSE06 single point with band energies (20 atoms, 18 k-points, bands at 4 k-points): 80 s on 16 vCPUs (AMD EPYC).", "Our DFT code, r²SCAN single point with band energies (20 atoms, 75 k-points, bands at 4 k-points): 17 s on 4 vCPUs (Intel Xeon Platinum 8488C).", "Our DFT code, r²SCAN DFPT Γ-point phonons, permittivity and Born charges with their ground state (20 atoms, 32 k-points, further k-points of its own for the field's response): 31 s on 16 vCPUs (AMD EPYC).", "pydefect, finite-size charge corrections, 20 runs: 2 to 4 s each on 4 vCPUs (AMD EPYC), summing to 55 s.", "Its runs, timed or not, include those on the perfect crystal, and the semilocal search for the defect's structures."]}}